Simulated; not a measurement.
{"series": "Ions by the loss of L from InL (L neutral), in the gas", "what_changes": "the ligand L", "about": "These values are gathered from the members' own records, and the series may have further members that aren't given here. A pair of members is compared in the methods that have both. The methods disagree on it if two put it in opposite orders, each by more than any stated margin, and it's otherwise too close to tell if one is within that margin. Signs are counted likewise. A percentage is null where the mean size is within the margin. Agreement between methods doesn't show that they're right.", "quantities": [{"quantity": "the threshold at 0 K of dissociative ionisation, in eV", "methods_and_checks": ["A threshold is the least energy that an electron has to bring for the parts at rest, with no barrier or resonance calculated, and a negative one means that the step gives out energy. Single points in PySCF, in a triple-zeta basis with diffuse functions (quadruple zeta for CCSD(T)), on ωB97X-D3(BJ) structures, with a shared spin–orbit shift and, unless the value is vertical, zero-point energy. A member may never have been made. Each ion has the lowest form that any start reached. Other isomers weren't searched for, and may lie lower. The check that follows covers only the members that are marked as within it. On 16 measured thresholds of dissociative ionisation (of halomethanes, three hydrides and three carbonyls), ωB97M-V is off by a mean of 0.25 eV (2.1%), which passes the limit of 3% that was set beforehand, as do its trends."], "members": [{"member": "e⁻ + In(PH3) → In⁺ + PH3 + 2 e⁻ (L = PH3, phosphine)", "ωB97M-V": 5.77, "PBE0-D3(BJ)": 5.99, "r²SCAN-D4": 6.11, "B2GP-PLYP-D3(BJ)": 5.87, "CCSD(T)": 5.78}, {"member": "e⁻ + In(AsH3) → In⁺ + AsH3 + 2 e⁻ (L = AsH3, arsine)", "ωB97M-V": 5.73, "PBE0-D3(BJ)": 5.93, "r²SCAN-D4": 6.03, "B2GP-PLYP-D3(BJ)": 5.85, "CCSD(T)": 5.73}, {"member": "e⁻ + In(NH3) → In⁺ + NH3 + 2 e⁻ (L = NH3, ammine)", "ωB97M-V": 6.0, "PBE0-D3(BJ)": 6.12, "r²SCAN-D4": 6.23, "B2GP-PLYP-D3(BJ)": 6.0, "CCSD(T)": 5.98}, {"member": "e⁻ + In(NMe3) → In⁺ + NMe3 + 2 e⁻ (L = NMe3, trimethylamine)", "ωB97M-V": 6.1, "PBE0-D3(BJ)": 6.24, "r²SCAN-D4": 6.35, "B2GP-PLYP-D3(BJ)": 6.19, "CCSD(T)": 6.14}, {"member": "e⁻ + In(OH2) → In⁺ + H2O + 2 e⁻ (L = OH2, aqua)", "ωB97M-V": 5.88, "PBE0-D3(BJ)": 5.96, "r²SCAN-D4": 6.07, "B2GP-PLYP-D3(BJ)": 5.86, "CCSD(T)": 5.86}], "agreement": {"margin": 0.05, "all methods": {"on_each_member's_sign": {"agree": 5, "disagree": 0}, "on_each_pair's_order": {"agree": 7, "disagree": 0, "too_close_to_tell": 3}}, "PBE0-D3(BJ) against ωB97M-V": {"on_each_member's_sign": {"agree": 5, "disagree": 0}, "on_each_pair's_order": {"agree": 7, "disagree": 0, "too_close_to_tell": 3}, "mean_difference": 0.152, "mean_absolute_difference_as_percent_of_the_mean_size": 2.6, "mean_absolute_difference_in_changes_between_members_as_percent_of_their_mean_size": 37.1}, "r²SCAN-D4 against ωB97M-V": {"on_each_member's_sign": {"agree": 5, "disagree": 0}, "on_each_pair's_order": {"agree": 7, "disagree": 0, "too_close_to_tell": 3}, "mean_difference": 0.262, "mean_absolute_difference_as_percent_of_the_mean_size": 4.4, "mean_absolute_difference_in_changes_between_members_as_percent_of_their_mean_size": 38.1}, "B2GP-PLYP-D3(BJ) against ωB97M-V": {"on_each_member's_sign": {"agree": 5, "disagree": 0}, "on_each_pair's_order": {"agree": 7, "disagree": 0, "too_close_to_tell": 3}, "mean_difference": 0.058, "mean_absolute_difference_as_percent_of_the_mean_size": 1.1, "mean_absolute_difference_in_changes_between_members_as_percent_of_their_mean_size": 39.2}, "CCSD(T) against ωB97M-V": {"on_each_member's_sign": {"agree": 5, "disagree": 0}, "on_each_pair's_order": {"agree": 9, "disagree": 0, "too_close_to_tell": 1}, "mean_difference": 0.002, "mean_absolute_difference_as_percent_of_the_mean_size": 0.3, "mean_absolute_difference_in_changes_between_members_as_percent_of_their_mean_size": 15.5}}}, {"quantity": "the threshold at 0 K of dissociative attachment, with the electron on what remains, in eV", "methods_and_checks": ["A threshold is the least energy that an electron has to bring for the parts at rest, with no barrier or resonance calculated, and a negative one means that the step gives out energy. Single points in PySCF, in a triple-zeta basis with diffuse functions (quadruple zeta for CCSD(T)), on ωB97X-D3(BJ) structures, with a shared spin–orbit shift and, unless the value is vertical, zero-point energy. A member may never have been made. Each ion has the lowest form that any start reached. Other isomers weren't searched for, and may lie lower. Thresholds of attachment aren't checked against measurements."], "members": [{"member": "e⁻ + In(PH3) → In⁻ + PH3 (L = PH3, phosphine)", "note": "One determinant may give only part of the spin–orbit lowering of the free In⁻, so thresholds that produce it may be too high.", "ωB97M-V": -0.23, "PBE0-D3(BJ)": -0.21, "r²SCAN-D4": -0.25, "B2GP-PLYP-D3(BJ)": -0.09, "CCSD(T)": -0.27}, {"member": "e⁻ + In(AsH3) → In⁻ + AsH3 (L = AsH3, arsine)", "note": "One determinant may give only part of the spin–orbit lowering of the free In⁻, so thresholds that produce it may be too high.", "ωB97M-V": -0.27, "PBE0-D3(BJ)": -0.27, "r²SCAN-D4": -0.33, "B2GP-PLYP-D3(BJ)": -0.12, "CCSD(T)": -0.32}, {"member": "e⁻ + In(NH3) → In⁻ + NH3 (L = NH3, ammine)", "note": "One determinant may give only part of the spin–orbit lowering of the free In⁻, so thresholds that produce it may be too high.", "ωB97M-V": 0.0, "PBE0-D3(BJ)": -0.07, "r²SCAN-D4": -0.13, "B2GP-PLYP-D3(BJ)": 0.04, "CCSD(T)": -0.07}, {"member": "e⁻ + In(NMe3) → In⁻ + NMe3 (L = NMe3, trimethylamine)", "note": "One determinant may give only part of the spin–orbit lowering of the free In⁻, so thresholds that produce it may be too high.", "ωB97M-V": 0.1, "PBE0-D3(BJ)": 0.04, "r²SCAN-D4": -0.01, "B2GP-PLYP-D3(BJ)": 0.23, "CCSD(T)": 0.09}, {"member": "e⁻ + In(OH2) → In⁻ + H2O (L = OH2, aqua)", "note": "One determinant may give only part of the spin–orbit lowering of the free In⁻, so thresholds that produce it may be too high.", "ωB97M-V": -0.12, "PBE0-D3(BJ)": -0.24, "r²SCAN-D4": -0.29, "B2GP-PLYP-D3(BJ)": -0.1, "CCSD(T)": -0.2}], "agreement": {"margin": 0.05, "all methods": {"on_each_member's_sign": {"agree": 3, "disagree": 0, "too_close_to_tell": 2}, "on_each_pair's_order": {"agree": 7, "disagree": 0, "too_close_to_tell": 3}}, "PBE0-D3(BJ) against ωB97M-V": {"on_each_member's_sign": {"agree": 3, "disagree": 0, "too_close_to_tell": 2}, "on_each_pair's_order": {"agree": 7, "disagree": 0, "too_close_to_tell": 3}, "mean_difference": -0.046, "mean_absolute_difference_as_percent_of_the_mean_size": 37.5, "mean_absolute_difference_in_changes_between_members_as_percent_of_their_mean_size": 36.1}, "r²SCAN-D4 against ωB97M-V": {"on_each_member's_sign": {"agree": 3, "disagree": 0, "too_close_to_tell": 2}, "on_each_pair's_order": {"agree": 7, "disagree": 0, "too_close_to_tell": 3}, "mean_difference": -0.098, "mean_absolute_difference_as_percent_of_the_mean_size": 68.1, "mean_absolute_difference_in_changes_between_members_as_percent_of_their_mean_size": 38.1}, "B2GP-PLYP-D3(BJ) against ωB97M-V": {"on_each_member's_sign": {"agree": 4, "disagree": 0, "too_close_to_tell": 1}, "on_each_pair's_order": {"agree": 7, "disagree": 0, "too_close_to_tell": 3}, "mean_difference": 0.096, "mean_absolute_difference_as_percent_of_the_mean_size": 66.7, "mean_absolute_difference_in_changes_between_members_as_percent_of_their_mean_size": 37.1}, "CCSD(T) against ωB97M-V": {"on_each_member's_sign": {"agree": 4, "disagree": 0, "too_close_to_tell": 1}, "on_each_pair's_order": {"agree": 9, "disagree": 0, "too_close_to_tell": 1}, "mean_difference": -0.05, "mean_absolute_difference_as_percent_of_the_mean_size": 34.7, "mean_absolute_difference_in_changes_between_members_as_percent_of_their_mean_size": 17.5}}}]}